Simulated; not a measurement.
{"formula": "Sc3HfSn2C2", "space_group": "P3m1", "property": "relaxed structure and formation energy", "method": {"name": "r²SCAN", "program": "dft", "known_error": "On alloys and other crystals with few anions or none in our tests, it missed measured formation enthalpies by 0.05 eV per atom and volumes by 1.5% on average. Its competing phases and elements may have used any of our builds. Put on one zero, their energies agreed within 0.13 meV per atom in nine of ten, but about one magnetic run in fifty ended in another state."}, "notes": ["A learned potential took the relaxation's first steps, and DFT finished it. No distortion of lower symmetry was looked for, except any that an order of spins or orbitals brings, so the crystal may be unstable against one.", "The values with spin–orbit coupling rest on a further run, with no atom moved. All the others leave it out.", "The hull is built from a list of measured and predicted phases of these elements, in the same method. Most of those were relaxed by a learned potential and then loosely by DFT, which in a few left the potential's cell as it was.", "In our tests the cohesive energies of 22 transition metals missed by 0.4 eV per atom on average, and a compound carries its elements' errors in proportion.", "The states at the Fermi level are averaged over about 0.1 eV.", "A label such as Sc1 counts that element's sites, in the structure's order.", "Our list of phases has no other structure of this formula, so none was compared.", "r²SCAN puts grey tin, the reference for Sn, about 0.1 eV per atom too far below white tin, the metal (against the real difference in Mehl et al., arXiv:2010.07168). So a metal's formation energy can be about 0.1 eV too high for each Sn atom, as our fit to measured intermetallics also finds, with a wide scatter. That changes its energy above the hull only where elemental Sn is a competing phase."], "structure": {"cell": {"a": 3.365, "c": 14.654}, "sites": [["Sc", "1a", 0, 0, 0], ["Sc", "1a", 0, 0, 0.3355], ["Sc", "1b", "1/3", "2/3", 0.5007], ["Hf", "1b", "1/3", "2/3", 0.834], ["Sn", "1a", 0, 0, 0.67], ["Sn", "1b", "1/3", "2/3", 0.1667], ["C", "1c", "2/3", "1/3", 0.419], ["C", "1c", "2/3", "1/3", 0.9128]], "relaxed_in": "r²SCAN", "before_relaxation": {"source": "a calculated one from the Open Quantum Materials Database", "space_group": "P3m1", "cell": {"a": 3.366, "c": 14.784}, "sites": [["Sc", "1a", 0, 0, 0], ["Sc", "1a", 0, 0, 0.336], ["Sc", "1b", "1/3", "2/3", 0.4999], ["Hf", "1b", "1/3", "2/3", 0.8351], ["Sn", "1a", 0, 0, 0.6703], ["Sn", "1b", "1/3", "2/3", 0.1671], ["C", "1c", "2/3", "1/3", 0.4185], ["C", "1c", "2/3", "1/3", 0.9137]]}}, "values": {"formation_energy_eV_per_atom": -0.816, "energy_above_hull_meV_per_atom": 26, "cohesive_energy_eV_per_atom": 5.84, "band_gap_eV": 0.0, "states_at_fermi_level_per_eV_per_atom": 0.38, "unenhanced_sommerfeld_coefficient_mJ_per_K2_per_mol_of_atoms": 0.89, "density_g_per_cm3": 6.64, "volume_Å3_per_atom": 17.96, "magnetic_order": "none", "formation_energy_with_spin_orbit_eV_per_atom": -0.816, "band_gap_with_spin_orbit_eV": 0.0, "states_at_fermi_level_with_spin_orbit_per_eV_per_atom": 0.38, "dimensions_of_bonding": 3, "is_polar": true, "nearest_neighbours_Å": {"Hf–C": 2.26, "Sc–C": 2.28, "Hf–Sn": 3.09, "Sc–Sn": 3.12}, "neighbours": {"Sc1": "3 C at 2.33 Å, 3 Hf at 3.11 Å, 3 Sn at 3.12 Å and 6 Sc at 3.37 Å", "Sc2 and Sc3": "3 C at 2.28 to 2.30 Å, 9 Sc at 3.10 to 3.37 Å and 3 Sn at 3.15 Å", "Hf": "3 C at 2.26 Å, 3 Sn at 3.09 Å, 3 Sc at 3.11 Å and 6 Hf at 3.37 Å", "Sn1": "3 Hf at 3.09 Å, 3 Sc at 3.15 Å and 6 Sn at 3.37 Å [anticuboctahedron]", "Sn2": "6 Sc (3 at 3.12 and 3 at 3.15 Å) and 6 Sn at 3.37 Å [anticuboctahedron]", "C1": "6 Sc (3 at 2.28 and 3 at 2.30 Å) [CSc₆ octahedron, angles 85 to 95°]", "C2": "3 Hf at 2.26 Å and 3 Sc at 2.33 Å [CHf₃Sc₃ octahedron, angles 86 to 96°]"}, "lowest_mixture_of_other_formulas": [{"formula": "Sc4Sn2C", "space_group": "I4/mmm", "share_of_atoms": 0.438, "formation_energy_eV_per_atom": -0.855, "structure_is_from": "Alexandria"}, {"formula": "HfC", "space_group": "Fm-3m", "share_of_atoms": 0.25, "formation_energy_eV_per_atom": -1.086, "structure_is_from": "the Materials Project"}, {"formula": "Sc2SnC", "space_group": "P6_3/mmc", "share_of_atoms": 0.25, "formation_energy_eV_per_atom": -0.786, "structure_is_from": "OQMD"}, {"formula": "Sn", "share_of_atoms": 0.062}], "energy_above_that_mixture_meV_per_atom": 26}, "notes_on_the_results": {"notes": ["Through its 3 C, Sc1 shares edges with 3 Hf, and corners with 6 Sc (Sc–C–Sc 93°) and 3 Hf. Through their 3 C, Sc2 and Sc3 each share edges with 3 Sc, and corners with 9 Sc (Sc–C–Sc 94 to 179°). Through its 3 C, Hf shares edges with 3 Sc, and corners with 3 Sc and 6 Hf (Hf–C–Hf 96°). That count leaves out Sn.", "The formation energy is relative to hcp Sc (ferromagnetic in r²SCAN, unlike the real metal; the moments lower that metal by about 40 meV per Sc atom), hcp Hf, grey Sn and graphite.", "No lower state came from starting with parallel spins."]}, "run_times": {"relaxation_and_ground_state": ["The learned potential PET-MAD, first guess at the structure, which DFT may not use (8 atoms): 11 s on 4 vCPUs (AMD EPYC).", "r²SCAN single point, 5 runs (8 atoms): from 11 s (324 k-points, light settings) to 26 s (900 k-points) on 4 vCPUs (Intel Xeon), summing to 96 s.", "r²SCAN relaxation (8 atoms, 288 k-points, 6 steps): 37 s on 4 vCPUs (Intel Xeon).", "r²SCAN relaxation (8 atoms, 900 k-points, 4 steps): 11 s on 16 vCPUs (Intel Xeon).", "r²SCAN single point with band energies (8 atoms, 432 k-points, bands at 200 k-points): 14 s on 16 vCPUs (Intel Xeon).", "r²SCAN single point with density of states (8 atoms, 162 k-points, 1,296-point k-mesh for the density of states): 19 s on 4 vCPUs (Intel Xeon).", "r²SCAN+SOC single point with density of states (8 atoms, 162 k-points, 1,296-point k-mesh for the density of states): 21 s on 16 vCPUs (Intel Xeon).", "Together these used 23 vCPU-minutes."]}}